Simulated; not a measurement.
{"formula": "NdOI", "space_group": "P4/nmm", "property": "refractive index and optical absorption", "method": {"name": "r²SCAN+rVV10 by independent particles, moved to HSE06's gap, without excitons, local fields, phonons or spin–orbit coupling", "program": "our DFT code", "known_error": "We have no test with 4f electrons held in the core, and in our tests on 54 other crystals with direct gaps over 1.2 eV, it missed the refractive index measured below the gap by 3% on average."}, "notes": ["The remaining notes are on the crystal's structure and ground state.", "Nd is calculated as trivalent, with its 4f electrons held in the core, so their moment and levels are left out. Its PAW file is pslibrary's, regenerated with an added f projector that was set by agreement with VASP.", "The gap in r²SCAN+rVV10 is usually too narrow, but the 4f levels that are left out, above all Pr's and Tb's, can really lie inside a wide gap, and make the real one narrower still.", "With spin–orbit coupling a gap in r²SCAN+rVV10 is usually too narrow, so it needn't be nearer the real one than the gap without.", "The ground state's values with spin–orbit coupling are our DFT code's without it, plus the changes that VASP finds in r²SCAN, since our DFT code can't add it with our PAW files that hold 4f electrons in the core."], "caution": "Some of these results are doubtful; see the notes after them.", "values": {"refractive_index_at_long_wavelengths": 2.13, "electronic_permittivity": 4.52, "refractive_index_at_589_nm": 2.19, "refractive_index_at_589_nm_by_polarisation": {"across c": 2.23, "along c": 2.11}, "birefringence_at_long_wavelengths": 0.105, "birefringence_at_589_nm": 0.117, "abbe_number": 26, "onset_of_direct_absorption_at_1_per_μm_eV": 5.22, "onset_above_band_gap_eV": 0.55, "onset_of_direct_absorption_at_10_per_μm_eV": 5.28, "direct_absorption_at_589_nm_per_μm": 0, "efficiency_of_an_ideal_solar_cell_0.5_μm_thick_by_direct_absorption_percent": 0.0}, "structure": {"origin_choice": 2, "cell": {"a": 4.068, "c": 9.208}, "sites": [["Nd", "2c", 0.25, 0.25, 0.1264], ["O", "2a", 0.75, 0.25, 0], ["I", "2c", 0.25, 0.25, 0.6698]], "relaxed_in": "r²SCAN+rVV10", "starting_structure": "a calculated one from the Materials Project"}, "ground_state": {"method": "r²SCAN+rVV10", "program": "our DFT code", "energy_above_hull_meV_per_atom": 0, "magnetic_order_without_4f_moments": "none"}, "notes_on_the_results": {"notes": ["Every transition is moved up by 0.59 eV, which makes the least direct gap 4.72 eV, as in HSE06. The band gap in HSE06 is 4.66 eV, and without phonons nothing is absorbed between the two.", "The transition across r²SCAN+rVV10's least direct gap, at Γ, is forbidden or nearly so: its Kane energy 2|p|²/m is under 0.01 eV. The first transition at that point whose mean Kane energy is 1 eV or more lies 0.56 eV higher.", "Direct absorption that is under 1 per μm, but can still matter in a thick piece, begins at the least direct gap of 4.72 eV.", "The polarisations' onsets lie close together: their spread, from where one reaches 1 per μm to where all do, is 0.02 eV.", "Up to 12 eV, the mean ε₂, smoothed by 0.1 eV, has peaks of 8.6 at 7.0 eV and 8.1 at 7.7 eV.", "Local fields would lower the index and the absorption most for light polarised perpendicular to its layers. In our tests on four layered semiconductors, that index less the one within the layers was 0.2 to 0.6 too high, so a large birefringence may be half the real one, and a small one many times too small or of the wrong sign. If p, d or f levels of I form a band edge, spin–orbit coupling mixes them, which can brighten a weak or forbidden transition, though not one that parity forbids. The 4f electrons of Nd are held in the core, so every transition from or to them is missing, and the real crystal can absorb light below these onsets.", "Spin–orbit coupling, which is left out, narrows the least direct gap by an estimated 0.33 eV, and may move the onsets by as much.", "The onsets share the error of HSE06's gap. In our tests on crystals other than halides to which it gave 4 to 6 eV, HSE06 missed 14 measured band gaps by 0.4 eV on average, nearly always too narrow, and 28 edges of absorption by as much, either way.", "The remaining notes are on the crystal's structure and ground state.", "The ground state's band edges weren't searched for again with spin–orbit coupling, so its gap with that may be too wide."]}, "run_times": {"this_property": ["Our DFT code, HSE06 single point with band energies (6 atoms, 36 k-points, bands at 5 k-points): 42 s on 16 vCPUs (Intel Xeon).", "Our DFT code, r²SCAN+rVV10 single point with independent-particle optics (6 atoms, 100 k-points, 50-point k-mesh for the optics, 73 bands, k·p interpolation between the k-points): 36 s on 4 vCPUs (Intel Xeon).", "Our DFT code, r²SCAN+rVV10 single point with independent-particle optics (6 atoms, 100 k-points, 1 k-point for the optics, 25 empty bands): 16 s on 4 vCPUs (Intel Xeon).", "Together these used 15 vCPU-minutes."]}}